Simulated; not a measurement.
{"formula": "GaAl3N4", "space_group": "Cm", "property": "band gap under pressure", "method": {"name": "r²SCAN, from cells of slightly less and more volume with the shape and atoms relaxed, at 0 K", "program": "dft", "known_error": "In our tests of r²SCAN on nine mostly stiff crystals without moments, the gap's dE/d ln V was on average 1.0 eV from the measured one and its dE/dP 7 meV per GPa, though a soft crystal's error per GPa can be many times that."}, "notes": ["The remaining notes are on the crystal's structure and ground state.", "The gap in r²SCAN is typically 20 to 30% too narrow, by our tests."], "values": {"gap_slope_with_pressure_meV_per_GPa": 39.6, "gap_slope_with_log_volume_eV": -8.23, "least_direct_gap_slope_with_log_volume_eV": -8.23, "hydrostatic_bulk_modulus_GPa": 208}, "structure": {"cell": {"a": 11.437, "b": 3.125, "c": 5.41, "beta": 118.23}, "sites": [["Ga", "2a", 0, 0, 0], ["Al", "2a", 0.2479, 0, 0.5825], ["Al", "2a", 0.4992, 0, 0.4999], ["Al", "2a", 0.7503, 0, 0.0836], ["N", "2a", 0.1937, 0, 0.1936], ["N", "2a", 0.4357, 0, 0.7633], ["N", "2a", 0.6886, 0, 0.6899], ["N", "2a", 0.9389, 0, 0.2791]], "relaxed_in": "r²SCAN", "starting_structure": "an ordered model of a disordered alloy, made by putting other elements into a structure from the Materials Project or the Crystallography Open Database and relaxing it with the learned potential PET-OMat"}, "ground_state": {"method": "r²SCAN", "program": "dft", "energy_above_hull_meV_per_atom": 5, "band_gap_eV": 4.1, "magnetic_order": "none"}, "notes_on_the_results": {"notes": ["With 2% less and more volume (steps of 0.02 in ln V), and the shape and atoms relaxed, the pressure changes by +4.32 and −3.99 GPa, which is a bulk modulus of 208 GPa. Each 1% of volume changes a by 0.35%, b by 0.33% and c by 0.32%, and the angles too.", "The r²SCAN gap changes by +165 meV when squeezed and by −164 meV when stretched, so dE/d ln V is −8.23 eV and dE/dP is 39.6 meV per GPa.", "The gap stays direct, so the least direct gap has nearly the same slope."]}, "run_times": {"this_property": ["r²SCAN relaxation in a fixed cell, 7 runs (8 atoms, 480 k-points): from 6 s to 11 s (both of those: 4 steps) on 16 vCPUs (AMD EPYC), summing to 57 s.", "r²SCAN single point with band energies, 3 runs (8 atoms, 120 k-points): from 8 s (bands at 92 k-points) to 9 s (bands at 104 k-points) on 4 vCPUs (AMD EPYC), summing to 26 s.", "Together these used 17 vCPU-minutes."]}}